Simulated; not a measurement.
{"formula": "Pb3Zr2TiO9", "space_group": "Cm", "property": "band gap under pressure", "method": {"name": "r²SCAN, from cells of slightly less and more volume with the shape and atoms relaxed, at 0 K", "program": "dft", "known_error": "In our tests of r²SCAN on nine mostly stiff crystals without moments, the gap's dE/d ln V was on average 1.0 eV from the measured one and its dE/dP 7 meV per GPa, though a soft crystal's error per GPa can be many times that."}, "notes": ["The slopes leave out spin–orbit coupling, which can change them.", "The remaining notes are on the crystal's structure and ground state.", "In a wide-gap oxide of Ti, V, Nb, Ta, Mo or W, the gap in r²SCAN is typically 0 to 15% below the measured edge of absorption, by our tests.", "With spin–orbit coupling a gap in r²SCAN is usually too narrow, so it needn't be nearer the real one than the gap without."], "caution": "Some of these results are doubtful; see the notes after them.", "values": {"gap_slope_with_pressure_meV_per_GPa": 5.4, "gap_slope_with_log_volume_eV": -0.64, "least_direct_gap_slope_with_log_volume_eV": 1.87, "hydrostatic_bulk_modulus_GPa": 119}, "structure": {"cell": {"a": 5.765, "b": 17.286, "c": 4.225, "beta": 90.87}, "sites": [["Pb", "2a", 0, 0, 0], ["Pb", "4b", -0.0113, 0.3424, -0.0102], ["Zr", "4b", 0.0229, 0.166, 0.4331], ["Ti", "2a", 0.5265, 0, 0.453], ["O", "2a", 0.5393, 0, 0.8726], ["O", "4b", 0.0571, 0.1599, 0.9064], ["O", "4b", 0.2774, 0.4212, 0.3702], ["O", "4b", 0.3041, 0.2434, 0.3782], ["O", "4b", 0.299, 0.0799, 0.3712]], "relaxed_in": "r²SCAN", "starting_structure": "a calculated one from the Materials Project"}, "ground_state": {"method": "r²SCAN", "program": "dft", "energy_above_hull_meV_per_atom": 27, "band_gap_eV": 3.1, "band_gap_with_spin_orbit_eV": 2.91, "magnetic_order": "none"}, "notes_on_the_results": {"notes": ["With 2% less and more volume (steps of 0.02 in ln V), and the shape and atoms relaxed, the pressure changes by +2.57 and −2.19 GPa, which is a bulk modulus of 119 GPa. Each 1% of volume changes a by 0.22%, b by 0.18% and c by 0.60%, and the angles too.", "The r²SCAN gap changes by +15 meV when squeezed and by −11 meV when stretched, so dE/d ln V is −0.64 eV and dE/dP is 5.4 meV per GPa.", "The least direct gap changes by −37 meV when squeezed and by +38 meV when stretched, so its dE/d ln V is 1.87 eV and its dE/dP is −15.7 meV per GPa.", "A slope of under 1 eV in the volume is within the method's error, so even its sign is unsure."]}, "run_times": {"this_property": ["r²SCAN relaxation in a fixed cell, 9 runs (15 atoms, 216 k-points): from 27 s (5 steps) to 51 s (7 steps) on 16 vCPUs (AMD EPYC), summing to 5.8 min.", "r²SCAN single point with band energies, 3 runs (15 atoms, 48 k-points, bands at 75 k-points): 11 to 17 s each on 16 vCPUs (AMD EPYC), summing to 42 s.", "Together these used 1.7 vCPU-hours."]}}